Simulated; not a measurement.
{"formula": "C15H18N2O2S", "space_group": "P-1", "property": "band gap", "method": {"name": "HSE06, without phonons or spin–orbit coupling, but for the values that name the coupling", "program": "dft", "known_error": ""}, "notes": ["Coordinates of k are in the reciprocal axes of the conventional cell."], "structure": {"cell": {"a": 7.909, "b": 7.891, "c": 11.789, "alpha": 86.65, "beta": 80.67, "gamma": 66.58}, "sites": [["C", "2i", 0.0457, 0.2266, 0.0033], ["C", "2i", 0.0592, 0.3771, 0.8206], ["C", "2i", 0.1328, 0.5776, 0.1768], ["C", "2i", 0.1504, 0.2792, 0.912], ["C", "2i", 0.1424, 0.7343, 0.9929], ["C", "2i", 0.1719, 0.9429, 0.3199], ["C", "2i", 0.2175, 0.1887, 0.5674], ["C", "2i", 0.2242, 0.9666, 0.4317], ["C", "2i", 0.2282, 0.6365, 0.084], ["C", "2i", 0.2451, 0.4647, 0.2663], ["C", "2i", 0.2509, 0.7889, 0.8921], ["C", "2i", 0.3229, 0.0396, 0.6331], ["C", "2i", 0.3234, 0.8221, 0.4966], ["C", "2i", 0.3517, 0.2295, 0.9217], ["C", "2i", 0.3714, 0.861, 0.5982], ["H", "2i", 0.0208, -0.0074, 0.3245], ["H", "2i", 0.1147, 0.152, 0.0742], ["H", "2i", 0.0883, 0.2473, 0.4234], ["H", "2i", 0.1723, 0.4987, 0.354], ["H", "2i", 0.1607, 0.907, 0.8477], ["H", "2i", 0.2368, 0.7983, 0.2948], ["H", "2i", 0.2174, 0.0242, 0.2531], ["H", "2i", 0.2797, 0.3178, 0.2527], ["H", "2i", 0.3172, 0.6748, 0.8302], ["H", "2i", 0.3642, 0.0694, 0.71], ["H", "2i", 0.3662, 0.682, 0.4672], ["H", "2i", 0.3754, 0.603, 0.0832], ["H", "2i", 0.3752, 0.4849, 0.2582], ["H", "2i", 0.3602, 0.8228, 0.9184], ["H", "2i", 0.3804, 0.1602, 1.0034], ["H", "2i", 0.3829, 0.3522, 0.9188], ["H", "2i", 0.4485, 0.1394, 0.8523], ["H", "2i", 0.4498, 0.7474, 0.6496], ["O", "2i", 0.0696, 0.653, 0.6915], ["O", "2i", 0.3694, 0.4019, 0.7136], ["N", "2i", 0.1531, 0.3699, 0.5864], ["N", "2i", 0.1719, 0.1418, 0.4698], ["S", "2i", 0.1762, 0.4552, 0.6992]], "relaxed_in": "r²SCAN+rVV10", "starting_structure": "a measured one from the Crystallography Open Database"}, "values": {"band_gap_eV": 3.95, "gap_type": "indirect, but nearly direct", "valence_top_at": "zone-boundary point k = (0.5, 0.5, 0)", "conduction_bottom_at": "zone-boundary point k = (0.5, 0, 0)", "least_direct_gap_eV": 3.97, "least_direct_gap_at": "zone-boundary point k = (0.5, 0.5, 0)", "band_gap_with_spin_orbit_eV": 3.95}, "ground_state": {"method": "r²SCAN+rVV10", "program": "dft", "energy_above_hull_meV_per_atom": 171, "band_gap_eV": 3.16, "magnetic_order": "none"}, "notes_on_the_results": {"notes": ["Spin–orbit coupling doesn't change the gap in r²SCAN on this structure, and so is taken not to change HSE06's."]}, "run_times": {"this_property": ["HSE06 single point with band energies (76 atoms, 12 k-points, bands at 6 k-points): 71 s on 32 vCPUs (Intel Xeon).", "r²SCAN single point, 2 runs (76 atoms): 17 s (18 k-points) and 33 s (75 k-points) on 16 vCPUs (Intel Xeon).", "r²SCAN single point with band energies, 2 runs (76 atoms, 18 k-points): 13 s (bands at 45 k-points) and 30 s (bands at 96 k-points) on 16 vCPUs (AMD EPYC).", "r²SCAN+SOC single point with band energies (76 atoms, 18 k-points, with a search for the band edges over many further k-points): 32 s on 16 vCPUs (AMD EPYC).", "Together these used 71 vCPU-minutes.", "Of these, the runs added for a study of the band edges with spin–orbit coupling (methods run: r²SCAN, r²SCAN+SOC) used 33 vCPU-minutes.", "A calculation may also rest on runs that weren't added for it."]}}